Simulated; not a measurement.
{"formula": "Ca2IrBiN", "space_group": "P4/mmm", "property": "plasma frequency and Fermi velocity", "method": {"name": "r²SCAN", "program": "The DFT code and BoltzTraP2 26.3.1", "known_error": "In our tests on 28 metals, its plasma frequencies missed the measured ones by 13% in the median and were mostly too high, most of all in the magnets Fe and FeSn, at 1.7 and 2.6 times the measured."}, "notes": ["BoltzTraP2 interpolated the bands from 441 irreducible k-points. The sums over the Fermi surface are at 300 K, without spin–orbit coupling. The plasma frequency is Drude's, unscreened. All electrons are taken to have one mean free path λ, which isn't calculated. Correlations that make electrons heavier are left out."], "values": {"plasma_frequency_eV": 5.47, "rms_fermi_velocity_1e5_m_per_s": 7.19, "resistivity_times_mean_free_path_1e-16_ohm_m2": 12.8, "lowest_plasma_frequency_eV": 3.61, "highest_plasma_frequency_eV": 7.99, "resistivity_times_mean_free_path_along_best_axis_1e-16_ohm_m2": 6.13, "resistivity_times_mean_free_path_along_worst_axis_1e-16_ohm_m2": 27.7}, "structure": {"cell": {"a": 5.427, "c": 3.713}, "sites": [["Ca", "2e", 0, 0.5, 0.5], ["Ir", "1a", 0, 0, 0], ["Bi", "1c", 0.5, 0.5, 0], ["N", "1b", 0, 0, 0.5]], "relaxed_in": "r²SCAN", "starting_structure": "a calculated one from the Alexandria database"}, "ground_state": {"method": "r²SCAN", "program": "dft", "energy_above_hull_meV_per_atom": 97, "magnetic_order": "none"}, "notes_on_the_results": {"notes": ["The plasma frequency is 3.61 eV in the ab plane and 7.99 along c, with a root mean square of 5.47. On their own k-mesh, these sums have 0.48 states per eV and atom at the Fermi level.", "The resistivity times λ is 27.7 × 10⁻¹⁶ Ω m² in the ab plane and 6.13 along c, with a harmonic mean of 12.8."]}, "run_times": {"this_property": ["r²SCAN single point with band energies, 4 runs (5 atoms, 400 k-points): from 11 s (bands at 80 k-points) to 21 s (bands at 320 k-points) on 4 vCPUs (AMD EPYC), summing to 61 s.", "r²SCAN single point with band energies (5 atoms, 400 k-points, bands at 441 k-points): 6 s on 16 vCPUs (AMD EPYC).", "BoltzTraP2, band interpolation and Boltzmann transport, 3 runs (5 atoms, 4 bands): from 8 s (441 irreducible k-points) to 11 s (80 irreducible k-points) on 4 vCPUs (AMD EPYC), summing to 28 s.", "Together these used 7.5 vCPU-minutes."]}}